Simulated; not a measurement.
{"formula": "InAlWO6", "space_group": "P-31c", "property": "electric field gradients and quadrupole couplings", "method": {"name": "r²SCAN", "program": "dft", "known_error": "In our tests on 74 crystals, 83 quadrupole couplings of various elements lay typically 10% from the measured ones, and within 25% four times in five, though small ones can be far off."}, "notes": ["The gradients are for atoms at rest. Vzz is the tensor's principal value of largest size. A coupling is the size of eQVzz/h, for the isotope's tabulated quadrupole moment Q (Stone, IAEA, INDC(NDS)-0833, 2021).", "Spin–orbit coupling is left out, which can move the gradients at and beside In and W. In our tests it moved some heavy elements' by next to nothing, and Bi's in Bi₂Se₃ by over half.", "We haven't compared a gradient at W with measurement, so the known error doesn't cover it.", "The remaining notes are on the crystal's structure and ground state.", "In a wide-gap oxide of Ti, V, Nb, Ta, Mo or W, the gap in r²SCAN is typically 0 to 15% below the measured edge of absorption, by our tests."], "structure": {"cell": {"a": 4.982, "c": 9.185}, "sites": [["In", "2b", 0, 0, 0], ["Al", "2c", "1/3", "2/3", 0.25], ["W", "2d", "2/3", "1/3", 0.25], ["O", "12i", 0.0027, 0.36, 0.1375]], "relaxed_in": "r²SCAN", "starting_structure": "a calculated one from the Alexandria database"}, "values": {"sites": {"In": {"Vzz_1e21_V_per_m2": -0.76, "asymmetry": 0.0, "isotope": "115In", "quadrupole_coupling_size_MHz": 14.2, "highest_NQR_line_MHz": 2.37}, "Al": {"Vzz_1e21_V_per_m2": -0.027, "asymmetry": 0.0, "Vzz_axis": "along c", "isotope": "27Al", "quadrupole_coupling_size_MHz": 0.095, "highest_NQR_line_MHz": 0.029}, "W": {"Vzz_1e21_V_per_m2": 14.0, "asymmetry": 0.0}, "O": {"Vzz_1e21_V_per_m2": 4.07, "asymmetry": 0.68, "isotope": "17O", "quadrupole_coupling_size_MHz": 2.52, "highest_NQR_line_MHz": 0.703}}}, "ground_state": {"method": "r²SCAN", "program": "dft", "energy_above_hull_meV_per_atom": 12, "magnetic_order": "none"}, "notes_on_the_results": {"notes": ["By Löwdin's projections, Al's p orbital along the axis of Vzz holds 0.42 electrons, and the two across it 0.43 each on average. These counts move charge from anions to cations, so they compare only between sites with like neighbours, and to about 0.03 electron. In our tests an imbalance of under 0.2 electron followed the gradient poorly."]}, "run_times": {"this_property": ["r²SCAN single point with electric field gradients (18 atoms, 256 k-points): 12 s on 4 vCPUs (AMD EPYC).", "r²SCAN single point (18 atoms, 256 k-points): 13 s on 4 vCPUs (AMD EPYC).", "Together these used 1.7 vCPU-minutes."]}}